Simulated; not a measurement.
{"formula": "In2O(PO4)", "space_group": "P-1", "property": "phonon spectrum", "method": {"name": "harmonic phonons by finite displacements in r²SCAN", "program": "The DFT code for the forces and phonopy 4.13 for the interpolation, with our own scripts for the force constants and sums", "known_error": "In our tests of r²SCAN on insulators without moments, the highest optical frequency at Γ, without any longitudinal shift, was typically 1.3% from the measured one (91 crystals) and the entropy at 298 K 1.2% (62), with nine in ten within about 6 and 4%, but one soft polar mode was 30% too low."}, "notes": ["The force constants are from frozen waves at 8 distinct wavevectors, on a superlattice that is at least 10 Å across.", "The LO–TO splitting is from Born charges and ε∞ found by perturbation theory with r²SCAN.", "The optical frequencies at Γ are without the shift of the longitudinal modes.", "The sums over the modes are given whether or not the crystal survives to each temperature, and leave out anharmonicity and thermal expansion.", "An instability between the calculated wavevectors could be missed, as could a weak one to a uniform strain.", "The Debye temperature is that of a Debye spectrum with the same mean frequency, and can lie far from the usual one, which rests on the sound waves.", "The dispersion's lines are in the reciprocal axes of the conventional cell, and run from Γ up to the wave that doubles the primitive cell. A point with * is interpolated, which is least sure for the lowest branches, and can make a real mode imaginary. At ζ = 0 the longitudinal modes have their shift for that direction.", "Wavevectors q are in the reciprocal axes of the conventional cell.", "The remaining notes are on the crystal's structure and ground state.", "The gap in r²SCAN is typically 20 to 30% too narrow, by our tests."], "structure": {"cell": {"a": 5.259, "b": 6.368, "c": 6.832, "alpha": 107.64, "beta": 109.26, "gamma": 95.76}, "sites": [["In", "2i", 0.0693, 0.2878, 0.0127], ["In", "2i", 0.3332, 0.8689, 0.7297], ["P", "2i", 0.334, 0.3195, 0.6042], ["O", "2i", 0.1014, 0.3064, 0.3896], ["O", "2i", 0.2085, 0.1752, 0.7112], ["O", "2i", 0.2559, 0.9865, 0.0359], ["O", "2i", 0.4216, 0.7674, 0.4375], ["O", "2i", 0.4434, 0.5639, 0.7749]], "relaxed_in": "r²SCAN", "starting_structure": "a measured one from the Crystallography Open Database"}, "values": {"has_imaginary_modes": false, "highest_frequency_cm-1": 1128, "optical_frequencies_at_gamma_cm-1": [72, 107, 109, 118, 134, 142, 145, 163, 165, 168, 186, 197, 204, 218, 220, 230, 247, 260, 308, 333, 346, 350, 364, 401, 406, 417, 423, 447, 454, 521, 543, 571, 579, 594, 596, 603, 636, 954, 965, 979, 980, 1000, 1022, 1060, 1062], "highest_longitudinal_frequency_at_gamma_cm-1": 1128, "frequencies_at_zone_boundary_cm-1": {"q = (0, 1/2, 1/2)": [52, 82, 84, 104, 107, 111, 124, 129, 139, 144, 150, 172, 182, 190, 200, 205, 211, 227, 231, 246, 282, 300, 314, 342, 348, 355, 392, 414, 431, 441, 455, 465, 527, 554, 562, 595, 595, 600, 608, 631, 957, 961, 981, 992, 1027, 1039, 1054, 1077], "q = (0, 0, 1/2)": [61, 65, 72, 88, 108, 109, 118, 124, 126, 146, 164, 174, 176, 180, 204, 208, 218, 224, 244, 249, 282, 299, 329, 346, 353, 364, 395, 412, 424, 430, 450, 462, 525, 543, 579, 591, 597, 601, 610, 634, 955, 964, 975, 982, 1001, 1049, 1061, 1122], "q = (1/2, 0, 1/2)": [66, 72, 84, 86, 98, 110, 115, 132, 143, 146, 157, 163, 173, 181, 198, 212, 217, 228, 252, 270, 272, 287, 345, 350, 362, 374, 405, 416, 429, 440, 442, 472, 547, 558, 567, 578, 587, 598, 604, 622, 956, 962, 976, 998, 1005, 1021, 1076, 1106], "q = (0, 1/2, 0)": [67, 71, 78, 84, 109, 115, 129, 133, 150, 156, 160, 166, 172, 174, 189, 213, 219, 220, 243, 253, 279, 290, 313, 342, 355, 362, 398, 403, 435, 437, 452, 454, 542, 561, 579, 581, 596, 603, 606, 627, 957, 963, 977, 990, 1012, 1038, 1054, 1086], "q = (1/2, 1/2, 1/2)": [68, 80, 89, 100, 103, 112, 125, 137, 141, 152, 164, 182, 189, 196, 200, 200, 203, 212, 245, 257, 280, 281, 329, 341, 375, 386, 407, 414, 416, 447, 461, 466, 542, 560, 563, 582, 586, 598, 605, 608, 957, 962, 980, 986, 1012, 1012, 1090, 1098], "q = (1/2, 0, 0)": [68, 69, 87, 87, 96, 104, 115, 126, 136, 140, 163, 172, 174, 203, 203, 205, 215, 227, 255, 257, 274, 279, 341, 356, 358, 381, 407, 412, 422, 428, 456, 478, 550, 553, 566, 575, 594, 596, 607, 620, 957, 962, 976, 981, 1016, 1024, 1078, 1110], "q = (1/2, 1/2, 0)": [73, 83, 85, 102, 106, 107, 134, 136, 142, 148, 157, 170, 184, 186, 191, 210, 216, 223, 248, 253, 277, 280, 319, 339, 376, 396, 409, 419, 422, 438, 451, 471, 544, 562, 563, 580, 582, 596, 601, 616, 958, 962, 970, 996, 1010, 1013, 1080, 1111]}, "dispersion_cm-1": {"(ζ, 0, 0)": {"ζ = 0": [0, 0, 0, 72, 107, 110, 118, 134, 145, 162, 163, 168, 184, 187, 200, 204, 218, 220, 237, 247, 262, 308, 346, 348, 364, 364, 406, 407, 418, 423, 450, 453, 535, 559, 571, 580, 594, 603, 623, 636, 957, 965, 979, 980, 1000, 1048, 1060, 1108], "ζ = 1/4*": [41, 49, 79, 87, 94, 107, 111, 133, 136, 153, 160, 166, 184, 193, 200, 206, 214, 224, 249, 252, 275, 295, 339, 354, 360, 372, 407, 415, 418, 424, 449, 467, 538, 553, 570, 577, 599, 600, 620, 624, 957, 964, 978, 981, 1001, 1042, 1070, 1108], "ζ = 1/2": [68, 69, 87, 87, 96, 104, 115, 126, 136, 140, 163, 172, 174, 203, 203, 205, 215, 227, 255, 257, 274, 279, 341, 356, 358, 381, 407, 412, 422, 428, 456, 478, 550, 553, 566, 575, 594, 596, 607, 620, 957, 962, 976, 981, 1016, 1024, 1078, 1110]}, "(0, ζ, 0)": {"ζ = 0": [0, 0, 0, 72, 107, 111, 125, 134, 142, 145, 163, 168, 178, 190, 198, 204, 218, 220, 239, 247, 261, 308, 334, 346, 364, 388, 406, 407, 418, 423, 453, 468, 530, 569, 571, 584, 594, 603, 603, 636, 954, 965, 980, 1000, 1000, 1034, 1060, 1084], "ζ = 1/4*": [40, 43, 77, 85, 102, 111, 122, 135, 146, 149, 158, 164, 170, 185, 191, 208, 216, 230, 244, 246, 271, 300, 324, 345, 356, 377, 400, 407, 425, 430, 451, 465, 536, 566, 574, 583, 596, 601, 605, 632, 955, 964, 979, 993, 1008, 1036, 1057, 1085], "ζ = 1/2": [67, 71, 78, 84, 109, 115, 129, 133, 150, 156, 160, 166, 172, 174, 189, 213, 219, 220, 243, 253, 279, 290, 313, 342, 355, 362, 398, 403, 435, 437, 452, 454, 542, 561, 579, 581, 596, 603, 606, 627, 957, 963, 977, 990, 1012, 1038, 1054, 1086]}, "(0, 0, ζ)": {"ζ = 0": [0, 0, 0, 72, 107, 112, 123, 134, 145, 145, 163, 168, 176, 196, 204, 218, 220, 224, 233, 247, 281, 308, 333, 346, 350, 364, 406, 406, 423, 426, 449, 453, 537, 548, 571, 592, 594, 603, 611, 636, 954, 965, 980, 981, 1000, 1049, 1060, 1121], "ζ = 1/4*": [36, 40, 68, 74, 105, 110, 113, 130, 134, 157, 161, 170, 175, 189, 205, 215, 217, 224, 238, 247, 282, 304, 331, 346, 351, 364, 396, 414, 421, 430, 450, 455, 532, 545, 576, 591, 596, 603, 610, 635, 954, 965, 976, 983, 1000, 1049, 1061, 1122], "ζ = 1/2": [61, 65, 72, 88, 108, 109, 118, 124, 126, 146, 164, 174, 176, 180, 204, 208, 218, 224, 244, 249, 282, 299, 329, 346, 353, 364, 395, 412, 424, 430, 450, 462, 525, 543, 579, 591, 597, 601, 610, 634, 955, 964, 975, 982, 1001, 1049, 1061, 1122]}}, "density_of_states": {"bin_width_cm-1": 100, "percent_of_modes": [9, 22, 15, 9, 12, 11, 5, 0, 0, 8, 7, 1]}, "mean_frequency_cm-1": 426, "mean_frequency_by_element_cm-1": {"In": 152, "P": 639, "O": 492}, "debye_temperature_of_the_mean_frequency_K": 816, "widest_gap_cm-1": 317, "branch_groups": [{"branches": 32, "range_cm-1": [0, 478], "kinetic_energy_percent": {"O": 56, "In": 37}}, {"branches": 8, "range_cm-1": [519, 636], "kinetic_energy_percent": {"O": 81, "P": 17}}, {"branches": 8, "range_cm-1": [953, 1128], "kinetic_energy_percent": {"O": 69, "P": 31}}], "zero_point_energy_meV_per_atom": 79.1, "vibrational_free_energy_meV_per_atom": {"50 K": 79, "100 K": 77, "200 K": 68, "298 K": 52, "600 K": -32, "1000 K": -196}, "vibrational_entropy_J_per_K_mol_atoms": {"50 K": 1.5, "100 K": 5.2, "200 K": 12.8, "298 K": 19.1, "600 K": 33.2, "1000 K": 45.0}, "isochoric_heat_capacity_J_per_K_mol_atoms": {"50 K": 3.2, "100 K": 7.9, "200 K": 14.0, "298 K": 17.6, "600 K": 22.2, "1000 K": 23.8}, "isochoric_specific_heat_at_298_K_J_per_g_K": 0.413, "mean_on_site_force_constant_N_per_m": {"In": 212, "P": 980, "O": 304}, "rms_displacement_along_one_axis_at_298_K_Å": {"In": 0.077, "P": 0.067, "O": 0.087}, "rms_displacement_along_one_axis_at_0_K_Å": {"In": 0.035, "P": 0.039, "O": 0.056}, "rms_displacement_by_axis_at_298_K_Å": {"In": {"a": 0.074, "b": 0.071, "c": 0.084}, "P": {"a": 0.072, "b": 0.062, "c": 0.067}, "O": {"a": 0.088, "b": 0.086, "c": 0.087}}}, "ground_state": {"method": "r²SCAN", "program": "dft", "energy_above_hull_meV_per_atom": 0, "magnetic_order": "none"}, "notes_on_the_results": {"notes": ["The zone's boundary is listed only where a wave doubles the cell. The softest mode there has 81% of its kinetic energy on In and 15% on O."]}, "run_times": {"this_property": ["r²SCAN single point, 49 runs (16 atoms, 96 k-points): 22 to 41 s each on 4 vCPUs (AMD EPYC), summing to 27 min.", "r²SCAN single point, 168 runs (32 atoms, 48 k-points): 12 to 25 s each on 16 vCPUs (AMD EPYC), summing to 50 min.", "r²SCAN DFPT permittivity and Born charges with their ground state (16 atoms, 80 k-points, further k-points of its own for the field's response): 23 s on 16 vCPUs (AMD EPYC).", "phonopy, phonon spectrum and thermal properties from given force constants (16 atoms): 9 s on 4 vCPUs (AMD EPYC).", "phonopy, phonon density of states from given force constants (16 atoms): 5 s on 4 vCPUs (AMD EPYC).", "phonopy, phonon dispersion from given force constants (16 atoms): 2 s on 4 vCPUs (AMD EPYC).", "Together these used 15 vCPU-hours."]}}